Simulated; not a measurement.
{"formula": "Ag2HgSiSeS3", "space_group": "Cm", "property": "phonon spectrum", "method": {"name": "harmonic phonons by finite displacements in r²SCAN", "program": "The DFT code for the forces and phonopy 4.13 for the dynamical matrices, with our own scripts for the force constants, their interpolation and the sums", "known_error": "In our tests of r²SCAN on insulators without moments, the highest optical frequency at Γ, without any longitudinal shift, was typically 1.3% from the measured one (91 crystals) and the entropy at 298 K 1.2% (62), with nine in ten within about 6 and 4%, but one soft polar mode was 30% too low. Those tests had phonopy's usual interpolation, and not this one, which hasn't been tested against measurement. It's least sure for the softest sound waves, which it can make too stiff or too soft, and so for the displacements, above all in layers, chains or molecules."}, "notes": ["The force constants are from frozen waves at 6 distinct wavevectors, on a superlattice that is at least 11 Å across.", "The LO–TO splitting is from Born charges and ε∞ found by perturbation theory with r²SCAN.", "The optical frequencies at Γ are without the shift of the longitudinal modes.", "The sums over the modes are given whether or not the crystal survives to each temperature, and leave out anharmonicity and thermal expansion.", "An instability between the calculated wavevectors could be missed, as could a weak one to a uniform strain.", "The Debye temperature is that of a Debye spectrum with the same mean frequency, and can lie far from the usual one, which rests on the sound waves.", "Wavevectors q are in the reciprocal axes of the conventional cell.", "The values leave out spin–orbit coupling.", "The remaining notes are on the crystal's structure and ground state.", "r²SCAN puts Cu's and Ag's filled d levels too high, so such a compound's gap is typically 0.6 to 1.1 eV too narrow, and can close."], "values": {"has_imaginary_modes": false, "highest_frequency_cm-1": 522, "optical_frequencies_at_gamma_cm-1": [20, 26, 45, 47, 58, 66, 114, 118, 139, 168, 187, 220, 232, 241, 249, 268, 270, 331, 427, 472, 502], "highest_longitudinal_frequency_at_gamma_cm-1": 522, "frequencies_at_zone_boundary_cm-1": {"q = (1/2, 1/2, 1/2)": [15, 27, 34, 38, 40, 55, 60, 67, 88, 124, 133, 146, 166, 186, 207, 236, 242, 251, 261, 273, 328, 433, 486, 507], "q = (1/2, 1/2, 0)": [17, 28, 30, 37, 43, 56, 61, 66, 82, 130, 138, 144, 158, 185, 208, 231, 242, 256, 258, 277, 331, 438, 492, 498], "q = (1, 0, 1/2)": [20, 28, 29, 33, 39, 49, 54, 67, 84, 128, 138, 156, 166, 188, 203, 217, 231, 256, 260, 278, 336, 436, 489, 516], "q = (0, 0, 1/2)": [20, 24, 25, 30, 33, 39, 58, 65, 92, 122, 130, 152, 174, 183, 219, 229, 242, 247, 260, 267, 331, 433, 476, 515], "q = (1, 0, 0)": [25, 28, 30, 32, 36, 51, 52, 68, 82, 131, 137, 157, 160, 180, 205, 221, 238, 257, 263, 279, 334, 443, 480, 517]}, "dispersion_cm-1": {"(ζ, 0, 0)": {"ζ = 0": [0, 0, 0, 20, 28, 46, 47, 58, 66, 114, 128, 145, 168, 187, 220, 235, 241, 250, 268, 271, 334, 449, 472, 502], "ζ = 1/4*": [18, 18, 21, 32, 42, 44, 53, 63, 66, 120, 128, 145, 169, 185, 218, 233, 239, 253, 264, 272, 333, 449, 475, 501], "ζ = 1/2*": [19, 24, 27, 35, 39, 53, 60, 67, 79, 129, 131, 144, 167, 185, 213, 233, 233, 257, 258, 274, 332, 447, 480, 504], "ζ = 3/4*": [21, 26, 29, 35, 37, 54, 56, 68, 81, 131, 137, 152, 160, 184, 207, 225, 236, 256, 261, 277, 332, 444, 481, 512], "ζ = 1": [25, 28, 30, 32, 36, 51, 52, 68, 82, 131, 137, 157, 160, 180, 205, 221, 238, 257, 263, 279, 334, 443, 480, 517]}, "(0, ζ, 0)": {"ζ = 0": [0, 0, 0, 22, 26, 45, 49, 58, 66, 118, 132, 139, 174, 187, 220, 232, 244, 249, 270, 270, 331, 427, 502, 504], "ζ = 1/4*": [17, 18, 24, 27, 37, 48, 49, 58, 69, 119, 133, 143, 170, 186, 215, 231, 239, 255, 265, 277, 331, 428, 500, 504], "ζ = 1/2*": [19, 28, 29, 33, 42, 52, 56, 64, 77, 123, 136, 150, 162, 184, 206, 229, 236, 260, 262, 281, 332, 432, 495, 505], "ζ = 3/4*": [22, 29, 31, 35, 39, 52, 53, 68, 81, 129, 138, 153, 161, 181, 204, 224, 236, 259, 263, 280, 333, 439, 486, 513], "ζ = 1": [25, 28, 30, 32, 36, 51, 52, 68, 82, 131, 137, 157, 160, 180, 205, 221, 238, 257, 263, 279, 334, 443, 480, 517]}, "(0, 0, ζ)": {"ζ = 0": [0, 0, 0, 20, 26, 47, 47, 59, 66, 114, 122, 145, 168, 188, 220, 234, 241, 250, 268, 271, 332, 429, 472, 516], "ζ = 1/8*": [10, 11, 21, 21, 29, 45, 50, 59, 65, 116, 124, 145, 169, 187, 220, 233, 241, 250, 267, 271, 332, 430, 472, 516], "ζ = 1/4*": [18, 19, 23, 26, 36, 39, 57, 65, 67, 122, 125, 147, 171, 186, 220, 232, 240, 249, 265, 269, 331, 431, 474, 515], "ζ = 3/8*": [21, 23, 26, 29, 34, 38, 57, 65, 84, 124, 128, 151, 173, 184, 219, 230, 241, 248, 262, 268, 331, 433, 476, 515], "ζ = 1/2": [20, 24, 25, 30, 33, 39, 58, 65, 92, 122, 130, 152, 174, 183, 219, 229, 242, 247, 260, 267, 331, 433, 476, 515]}}, "density_of_states": {"bin_width_cm-1": 40, "percent_of_modes": [19, 16, 3, 13, 8, 11, 14, 0, 4, 0, 3, 1, 8, 0]}, "mean_frequency_cm-1": 183, "mean_frequency_by_element_cm-1": {"Ag": 67, "Hg": 53, "Si": 367, "Se": 149, "S": 253}, "debye_temperature_of_the_mean_frequency_K": 351, "widest_gap_cm-1": 91, "branch_groups": [{"branches": 9, "range_cm-1": [0, 92], "kinetic_energy_percent": {"Ag": 57, "Hg": 30}}, {"branches": 4, "range_cm-1": [114, 174], "kinetic_energy_percent": {"Se": 46, "S": 25, "Ag": 12, "Si": 11}}, {"branches": 1, "range_cm-1": [180, 188], "kinetic_energy_percent": {"S": 47, "Se": 26, "Si": 17}}, {"branches": 6, "range_cm-1": [203, 281], "kinetic_energy_percent": {"S": 86}}, {"branches": 1, "range_cm-1": [328, 336], "kinetic_energy_percent": {"S": 61, "Si": 26, "Se": 13}}, {"branches": 1, "range_cm-1": [427, 450], "kinetic_energy_percent": {"Si": 56, "S": 41}}, {"branches": 2, "range_cm-1": [472, 522], "kinetic_energy_percent": {"Si": 63, "S": 37}}], "zero_point_energy_meV_per_atom": 34.0, "vibrational_free_energy_meV_per_atom": {"50 K": 32, "100 K": 25, "200 K": 0, "298 K": -36, "600 K": -187, "1000 K": -445}, "vibrational_entropy_J_per_K_mol_atoms": {"50 K": 9.1, "100 K": 17.7, "200 K": 30.3, "298 K": 39.0, "600 K": 55.6, "1000 K": 68.1}, "isochoric_heat_capacity_J_per_K_mol_atoms": {"50 K": 9.7, "100 K": 15.3, "200 K": 20.7, "298 K": 22.7, "600 K": 24.3, "1000 K": 24.7}, "isochoric_specific_heat_at_298_K_J_per_g_K": 0.293, "mean_on_site_force_constant_N_per_m": {"Ag": 47, "Hg": 59, "Si": 260, "Se": 128, "S": 143}, "rms_displacement_along_one_axis_at_298_K_Å": {"Ag": 0.219, "Hg": 0.185, "Si": 0.105, "Se": 0.148, "S": 0.136}, "rms_displacement_along_one_axis_at_0_K_Å": {"Ag": 0.06, "Hg": 0.049, "Si": 0.05, "Se": 0.047, "S": 0.055}, "rms_displacement_by_axis_at_298_K_Å": {"Ag": {"a": 0.204, "b": 0.26, "c": 0.189}, "Hg": {"a": 0.162, "b": 0.181, "c": 0.179}, "Si": {"a": 0.102, "b": 0.103, "c": 0.108}, "Se": {"a": 0.117, "b": 0.192, "c": 0.137}, "S": {"a": 0.139, "b": 0.129, "c": 0.131}}}, "structure": {"cell": {"a": 8.042, "b": 7.894, "c": 7.048, "beta": 124.17}, "sites": [["Ag", "4b", 0, 0.2235, 0], ["Hg", "2a", 0.4658, 0, 0.4936], ["Si", "2a", 0.9671, 0, 0.4786], ["Se", "2a", 0.3106, 0, 0.7364], ["S", "2a", 0.8572, 0, 0.6923], ["S", "4b", 0.3718, 0.2835, 0.2588]], "relaxed_in": "r²SCAN", "starting_structure": "a calculated one from the Open Quantum Materials Database"}, "ground_state": {"method": "r²SCAN", "program": "dft", "energy_above_hull_meV_per_atom": 29, "magnetic_order": "none"}, "notes_on_the_results": {"notes": ["For the interpolation, each force constant, apart from the dipoles' part, which is summed by Ewald's method, is shared among its pair's periodic images, with weights that fall as the seventh power of their distance, and the shares are then adjusted to meet Born and Huang's conditions of rotational invariance and zero stress. That leaves the modes at the superlattice's own wavevectors as they were calculated.", "The zone's boundary is listed only where a wave doubles the cell. The softest mode there has 55% of its kinetic energy on Ag and 32% on Hg. Ag moves furthest.", "The dispersion's lines are in the reciprocal axes of the conventional cell, and run from Γ up to the wave that doubles the primitive cell. A point with * is interpolated, which is least sure for the lowest branches, and can make a real mode imaginary, or an imaginary one real. At ζ = 0 the longitudinal modes have their shift for that direction."]}, "run_times": {"this_property": ["r²SCAN single point (8 atoms, 288 k-points): 38 s on 4 vCPUs (AMD EPYC).", "r²SCAN single point, 120 runs: from 16 s (8 atoms, 288 k-points) to 54 s (16 atoms, 144 k-points) on 16 vCPUs (AMD EPYC), summing to 62 min.", "r²SCAN DFPT permittivity and Born charges with their ground state (8 atoms, 128 k-points, 432-point k-mesh for the density and further k-points of its own for the field's response): 2.4 min on 16 vCPUs (AMD EPYC).", "phonopy, phonon spectrum and thermal properties from given force constants (8 atoms): 3 s on 4 vCPUs (AMD EPYC).", "phonopy, phonon spectrum and thermal properties from given force constants (8 atoms): 11 s on 1 vCPU (Intel Xeon).", "phonopy, phonon density of states from given force constants (8 atoms): 5 s on 1 vCPU (Intel Xeon).", "phonopy, phonon dispersion from given force constants (8 atoms): 1 s on 1 vCPU (Intel Xeon).", "Together these used 17 vCPU-hours."]}}